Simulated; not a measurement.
{"property": "XPS core-level shifts at a defect", "host": "β-Si₃N₄", "formula": "Si3N4", "space_group": "P6_3/m", "defect": "Ge on a site of N", "symbol": "Ge_N(+3)", "charge": 3, "series": ["Core-level shifts of Ge in β-Si₃N₄", "Core-level shifts of the host's atoms around a guest on a site of N in β-Si₃N₄"], "method": "Every value is calculated by DFT, and not measured, in the plane-wave PAW program VASP 6.6.1. The cell has 168 sites, on a lattice from r²SCAN in our DFT code, with one mean-value k-point, a cutoff of 410 eV, a finer grid for the density than usual and the PAW files Ge_d_GW, N and Si_GW. The start is the lowest state of this charge in an earlier search of many sites, shapes and spins, in r²SCAN and HSE06. Its relaxation is in the meta-GGA r²SCAN, as a closed shell. That state's bonds, charges and core levels are used to choose at most three atoms, within 5.5 Å of the defect. On that structure, r²SCAN, the screened hybrid HSE06 and the GGA PBEsol give each one's binding energy as the difference of two total energies (ΔSCF), without and with a whole core hole. Its electron leaves the cell, the valence electrons relax, and the atoms and the other core electrons are held. The hole has no spin, and there is no spin–orbit coupling. Such an energy holds a constant of the PAW file, so only its shift is given, from a reference in the same supercell. Our own code aligns each cell with the perfect one by its far atoms' core levels, and takes out the potential of a charged defect's images, as Kumagai and Oba's point charges (Phys. Rev. B 89, 195205) in the crystal's calculated static permittivity. Bader charges are from critic2, with the smooth valence density summed in the whole density's basins, so they can differ from all-electron ones. The warm-ups start from neutral atoms' density, which in a charged cell draws a harmless warning from VASP's mixer (BRMIX).", "definitions": "A positive shift is to a higher binding energy. It's that between two peaks of one sample, with one Fermi level, in the limit of few defects. A defect that moves the Fermi level also moves all the peaks together, which isn't counted. A charged defect's own potential is counted, with no screening by free carriers or by a nearby defect of the other sign. The initial-state part is from the Kohn–Sham core level in the ground state, and the screening part is the rest, which is negative where the electrons screen the hole better than at the reference. The final state is the one that an SCF with a closed shell reached, and there are no satellites, widths or intensities. Few atoms lie beside a dilute defect, so a shift doesn't show that its peak could be seen. A small v is a vacancy.", "lab_check": "This method missed its lab check, whose mark was a mean miss of 25%. On 36 shifts of a host's atom with one or two known bonds changed, r²SCAN's mean miss was 0.63 eV, or 56% of the measured shifts' mean size (59% in HSE06 and 52% in PBEsol). Of the 34 that were measured at 0.3 eV or more, it gave 33 the right sign and 1 almost no shift, but it gave the smaller shift of Si–H in silicon the wrong sign. All are lines of O, C, Si, Ge or As, so no metal's line was checked, and none was measured at a lone defect in a bulk crystal. They are of the same bond at a surface, at an interface or in a film, where its strain, screening and charge differ. Our shift was too large in 13 of the 14 where our defect was charged (mostly O–H), and too small in 15 of the 22 where it was neutral. On 6 shifts between two forms of a guest, mostly in heavily doped or implanted samples, r²SCAN's mean miss was 2.55 eV (89%), with every sign right. Most of that miss is from two shifts in SiO₂ between forms of opposite charge, which it made about 2.5 times too large.", "known_error": "In our tests in r²SCAN, a cell about twice as large moved 35 shifts at 16 charged defects by a mean 0.02 eV (1.5% of their mean size) and at most 0.08, and 12 shifts at 6 neutral ones by a mean 0.04 eV (6%) and at most 0.15, at a deep defect in silicon. A cutoff of 600 eV with harder PAW files for the light elements moved 20 shifts by a mean 0.01 eV (0.7%). Like atoms' core levels in the perfect cells differ by up to 0.04 eV, and mostly by under 0.01, so a shift of under 0.1 eV means little. Searching 47 defects again, with three times the random moves, found a state that was over 0.1 eV lower at 5 of their 154 stable charges (3%), all in oxides.", "notes": ["Any electrons in the empty site are counted in its neighbours' Bader charges, and can be shared out unevenly among like atoms, so only their sum is reliable.", "In our tests on a few gas molecules, the frozen core of this PAW file for Si made Si 2p shifts about 10% larger than all-electron ΔSCF's in PySCF with bonds to F or Cl, and about 20% with bonds to O."], "lines": [{"line": "Ge 2p", "atom": "Ge1", "which": "the defect's own Ge", "neighbours_in_r²SCAN": "6 N at 2.31 to 2.96 Å and 5 Si at 2.81 to 2.97 Å", "Bader_charge_in_r²SCAN_e": 0.95, "against": "the line of Ge_Si(0) in the same crystal", "shift_eV": {"r²SCAN": 1.67, "HSE06": 1.96, "PBEsol": 1.6}, "agreement_between_methods": "The three methods agree on the sign. They span 0.36 eV, or 21% of their mean size.", "parts_in_r²SCAN_eV": {"initial_state": 2.12, "screening": -0.45}, "alignment_and_images_included_in_r²SCAN_eV": 1.31, "reference_sites_in_r²SCAN": [{"neighbours": "4 N at 1.82 Å", "Bader_charge_e": 2.19}]}, {"line": "Si 2p", "atom": "Si3", "which": "the Si whose bonds the defect changes most, or one of several such, which is on or near a site of its own, 1.7 Å from the nearest part of the defect", "neighbours_in_r²SCAN": "3 N at 1.71 to 1.75 Å", "Bader_charge_in_r²SCAN_e": 2.39, "against": "the line of Si in the perfect crystal", "shift_eV": {"r²SCAN": 0.89, "HSE06": 0.97, "PBEsol": 0.92}, "agreement_between_methods": "The three methods agree on the sign. They span 0.08 eV, or 9% of their mean size.", "parts_in_r²SCAN_eV": {"initial_state": 1.57, "screening": -0.68}, "alignment_and_images_included_in_r²SCAN_eV": 1.27, "reference_sites_in_r²SCAN": [{"neighbours": "4 N at 1.73 to 1.74 Å", "Bader_charge_e": 3.11}]}, {"line": "N 1s", "atom": "N18", "which": "the N whose bonds the defect changes most, or one of several such, which is on or near a site of its own, 4.5 Å from the nearest part of the defect", "neighbours_in_r²SCAN": "4 Si at 1.85 to 1.87 Å", "Bader_charge_in_r²SCAN_e": -2.36, "against": "the line of N on the same kind of site in the perfect crystal", "shift_eV": {"r²SCAN": 2.91, "HSE06": 2.96, "PBEsol": 2.81}, "shift_from_the_mean_line_of_all_its_sites_eV": {"r²SCAN": 3.01, "HSE06": 3.06, "PBEsol": 2.9}, "agreement_between_methods": "The three methods agree on the sign. They span 0.15 eV, or 5% of their mean size.", "parts_in_r²SCAN_eV": {"initial_state": 3.13, "screening": -0.22}, "alignment_and_images_included_in_r²SCAN_eV": 1.16, "reference_sites_in_r²SCAN": [{"is_this_atom's": true, "share": 0.75, "neighbours": "3 Si at 1.73 to 1.74 Å", "Bader_charge_e": -2.33, "shift_from_the_mean_eV": 0.1}, {"share": 0.25, "neighbours": "3 Si at 1.73 Å", "Bader_charge_e": -2.33, "shift_from_the_mean_eV": -0.3}]}], "structure_in_r²SCAN": {"shape": "One Ge lies between the sites, with 6 N at 2.31 to 2.96 Å and 5 Si at 2.81 to 2.97 Å. A 3-fold site of N is empty, 1.99 Å from the Ge. Of the host's other atoms, these have drawn together: N–Si from 3.11 to 1.85 Å and Si–Si from 3.00 to 2.47 Å. The empty site of N is of kind 1 of 2, which has 3 Si at 1.73 to 1.74 Å in the perfect crystal.", "largest_force_eV_per_Å": 0.03, "triplet_above_the_closed_shell_at_this_structure_and_k_point_eV": 2.24, "nearest_and_most_shifted_atoms": {"columns": "atom, x, y and z (Å from the defect's middle), Bader charge (e), and initial-state shift (eV; Ge 2p, N 1s and Si 2p) from its own site in the perfect crystal, or for one of the defect's own atoms from its reference", "rows": ["Ge1 0.704 0.706 0.000 +0.95 +2.12", "Si2 -1.604 -0.251 1.394 +2.39 +1.57", "Si3 -1.604 -0.251 -1.395 +2.39 +1.57", "N4 1.718 -0.851 1.376 -2.24 +2.86", "N5 1.717 -0.851 -1.379 -2.24 +2.86", "N6 3.053 1.088 0.000 -2.27 +2.22", "Si7 1.732 -1.911 -0.002 +3.07 +2.32", "N8 -1.722 1.482 1.426 -2.29 +1.61", "N9 -1.721 1.481 -1.428 -2.29 +1.61", "N10 -0.696 -0.682 2.830 -2.31 +1.51", "N11 -0.698 -0.682 -2.833 -2.31 +1.51", "N12 -3.160 -0.946 1.438 -2.31 +1.35", "N13 -3.161 -0.947 -1.438 -2.31 +1.35", "N14 0.718 -3.227 -0.003 -2.33 +1.84", "N15 -0.375 3.462 -0.003 -2.32 +1.29", "Si16 3.211 0.169 -1.494 +3.10 +1.77", "Si17 3.211 0.169 1.494 +3.10 +1.77", "N18 3.257 -2.955 0.001 -2.36 +3.13"]}, "references": {"Ge_Si(0)": "One Ge lies on a 4-fold site of Si, with 4 N at 1.82 Å."}, "primitive_cell_Å": ["0.0000 0.0000 -2.9061", "3.8027 -6.5865 0.0000", "-7.6055 0.0000 0.0000"], "supercell_matrix": [[0, 2, 1], [0, 1, -1], [-4, -1, 0]], "nearest_image_Å": 13.2}, "run_times": ["r²SCAN relaxation in VASP, with core levels and a triplet's single point, 2 runs (168 atoms): 635 to 893 s each on 16 vCPUs (AMD EPYC, Intel Xeon).", "r²SCAN relaxation of the perfect cell in VASP, with core levels (168 atoms): 312 s on 16 vCPUs (AMD EPYC).", "r²SCAN single point in VASP, and its Bader charges in critic2, 3 runs (168 atoms): 423 to 596 s each on 16 vCPUs (AMD EPYC).", "r²SCAN single points without a core hole and with each, in VASP, from a semilocal warm-up, 4 runs (168 atoms): 261 to 1,279 s each on 16 vCPUs (AMD EPYC, Intel Xeon).", "HSE06 single point without a core hole, in VASP, from a semilocal warm-up, 3 runs (168 atoms): 697 to 884 s each on 16 vCPUs (AMD EPYC, Intel Xeon).", "HSE06 single point with a core hole, in VASP, from a semilocal warm-up, 7 runs (168 atoms): 630 to 1,192 s each on 16 vCPUs (AMD EPYC, Intel Xeon).", "PBEsol single points without a core hole and with each, in VASP, from a semilocal warm-up, 4 runs (168 atoms): 326 to 537 s each on 16 vCPUs (AMD EPYC, Intel Xeon).", "PBEsol single point without a core hole, in VASP, from a semilocal warm-up (168 atoms): 283 s on 16 vCPUs (AMD EPYC)."]}